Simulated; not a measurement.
{"material": "Im-3m Ta(111) on P6₃/mcm Y₅Si₃(0001)", "family": "joints between two conductors", "design": {"substrate": "Y5Si3", "film": "Ta", "fit": 1}, "method": "One abrupt interface between two stoichiometric slabs in vacuum, at 0 K, with the film strained to the substrate. Indices are on the axes of each space group's standard setting. Each crystal was relaxed beforehand in r²SCAN+rVV10 in VASP. The learned potential PET-MAD ranked its faces and endings, and with D3 chose the arrangement, and but for magnetic metals and some other magnets set the film's thinning and inner displacements and each slab's far face, which DFT holds as they are. r²SCAN+rVV10 in our DFT code (PAW, 480 eV, dipole correction) relaxed up to 6 Å on each side of the interface, and the same atoms of each slab alone, for up to three pairs of endings. The values are those of the pair with the highest work of separation less the cost of its two cuts, which is the potential's less what the bare slabs gain in DFT.", "check_against_measurements": {"summary": "The works were compared with published values for 30 pairs. The 6 pairs of solid elements, whose values rest on estimated surface energies, were 0.27 J/m² off (root mean square), but the 24 of a metal on a carbide, nitride or boride, mostly measured as liquid drops and then raised by 28% (the median by which the solid metals' calculated surface energies exceed their liquids' measured surface tensions), were 1.3 J/m² too high on average, and their differences hardly beat predicting none (1.15 against 1.26 J/m²). The work functions of 41 faces, nearly all of elements, were 0.31 eV off, and 0.11 eV too low on average. Works between other compounds, and the distance, are unchecked. About a fifth of the library was added after this comparison: most of its magnets, ordered alloys and semimetals, every crystal of over 24 atoms, and those with Pr, Nd or a noble gas.", "properties": {"work of separation": {"bar": "missed, with an error in a change of 1.18 J/m², against a bar of 0.45 and 1.44 for predicting no change", "least_change_taken_as_resolved": "1.45 J/m²"}, "contact potential": {"bar": "missed, with an error in a change of 0.41 eV, against a bar of 0.30 and 0.82 for predicting no change", "least_change_taken_as_resolved": "0.45 eV"}}}, "warnings": ["Nothing tests how far the two crystals would react in time, or whether this interface could be grown. Other faces, endings or oxygen contents can give very different values."], "substrate": {"formula": "Y5Si3", "space_group": "P6_3/mcm", "lattice_lengths_A": [8.437, 8.437, 6.378], "face": "(0001)", "cells_in_the_ending": 1, "outer_planes_before_relaxing": "Y₃Si₃, Y₂ at 1.6 Å", "on_the_relaxed_bare_face": "each element's outermost atom lies at a depth of 0.0 Å for Y and 0.1 Å for Si", "bare_work_function_eV": 3.7}, "film": {"formula": "Ta", "space_group": "Im-3m", "lattice_lengths_A": [3.294, 3.294, 3.294], "face": "(111)", "cells_in_the_ending": 1, "outer_planes_before_relaxing": "Ta, Ta at 1.0 Å, Ta at 1.9 Å, Ta at 2.9 Å", "note": "The lattice lengths are the unstrained crystal's, and the bare levels the strained film's.", "bare_work_function_eV": 3.95}, "fit": "3 cells of Ta(111) on 1 of Y₅Si₃(0001), with [1-21] along [11-20], in 61.6 Å² and 71 atoms; the film is strained by +4.6% and +4.6% in the plane and −3.9% along its normal", "values": {"work_of_separation_J_per_m2": 3.53, "shortest_distance_across_A": 2.6, "contact_potential_eV": 0.25}, "standard_errors": {}, "definitions": {"work_of_separation_J_per_m2": "The energy to part the interface into two relaxed slabs, with the film still strained.", "shortest_distance_across_A": "The shortest distance between an atom of the substrate and one of the film.", "contact_potential_eV": "The film's work function less the substrate's, on the bare faces that join."}, "search": ["the learned potential PET-MAD, with D3's dispersion, relaxed 48 placings of 3 pairs of endings, and has a work of separation of 3.81 J/m² for this one", "Y₅Si₃ ends, before relaxing and in one cell of its face, in Y₃Si₃, Y₂ at 1.6 Å"], "other_endings": ["in the same DFT with Y₅Si₃ ending in Y₂, Y₃Si₃ at 1.6 Å, which ranks 0.13 J/m² behind: contact potential +1.53 eV and work of separation 3.37 J/m², with a bare work function of 2.42 eV for Y₅Si₃ and Ta–Si nearest across (its joined cell's furthest atom, of Ta, moved 0.40 Å)", "in the same DFT with Y₅Si₃ ending in Y, Y₃Si₃ at 1.6 Å (the cut goes through a plane of Y₂, and leaves it partly filled, with Y), which ranks 0.67 J/m² behind: contact potential +1.51 eV and work of separation 2.86 J/m², with a bare work function of 2.44 eV for Y₅Si₃ and Ta–Si nearest across (its joined cell's furthest atom, of Ta, moved 0.41 Å)"], "bonding": "shortest distance across 2.60 Å (Ta–Si, the film's atom first); contacts within 1.17 times their covalent radii and 0.7 Å of both atoms' shortest: Ta–Si 14.6 per nm² at 2.60–3.02 Å, Ta–Y 22.7 per nm² at 2.96–3.50 Å", "structure": {"cell_A": [[8.437, 0.0, 0.0], [-4.218, 7.307, 0.0], [0.0, 0.0, 38.4]], "symbols": "Y Y Y Y Y Si Si Si Y Y Y Y Y Si Si Si Y Y Y Y Y Si Si Si Y Y Y Y Y Si Si Si Ta Ta Ta Ta Ta Ta Ta Ta Ta Ta Ta Ta Ta Ta Ta Ta Ta Ta Ta Ta Ta Ta Ta Ta Ta Ta Ta Ta Ta Ta Ta Ta Ta Ta Ta Ta Ta Ta Ta", "substrate_atoms": 32, "positions_from_the_learned_potential_A": [[4.21, 2.44, 7.54], [-0.0, 4.86, 7.54], [5.25, 5.52, 9.25], [2.15, 7.31, 9.24], [1.03, 1.79, 9.24], [6.73, 2.94, 9.0], [-0.82, 7.3, 9.0], [2.52, 4.36, 9.0], [0.01, 4.87, 10.68], [4.22, 2.43, 10.68], [-1.03, 1.79, 12.3], [-2.15, 7.31, 12.3], [3.19, 5.52, 12.3], [-2.56, 4.45, 12.24], [5.13, 0.0, 12.24], [1.65, 2.86, 12.24], [4.22, 2.44, 13.86], [-0.0, 4.87, 13.86], [-3.18, 5.52, 15.44], [2.16, 7.31, 15.44], [1.04, 1.8, 15.42], [6.79, 2.86, 15.41], [3.3, 0.0, 15.41], [2.57, 4.45, 15.41], [-0.0, 4.87, 17.02], [4.21, 2.43, 17.02], [7.35, 1.86, 18.61], [-2.07, 7.3, 18.61], [3.12, 5.4, 18.64], [5.92, 4.36, 18.55], [0.81, 7.3, 18.55], [1.69, 2.92, 18.55], [4.22, 7.28, 30.86], [2.81, 4.85, 30.14], [1.41, 7.29, 29.46], [4.22, 2.42, 28.36], [2.81, 4.85, 27.49], [1.4, 7.29, 26.59], [4.21, 7.29, 25.64], [2.8, 4.86, 24.72], [1.35, 7.29, 23.84], [4.21, 7.29, 23.06], [2.82, 4.88, 21.89], [1.37, 7.29, 21.06], [4.21, 7.3, 20.64], [4.22, 2.41, 30.86], [-1.41, 7.29, 30.14], [1.41, 2.42, 29.46], [-0.0, 4.85, 28.36], [-1.41, 7.29, 27.49], [1.4, 2.42, 26.59], [4.21, 2.42, 25.64], [-1.41, 7.29, 24.72], [1.42, 2.46, 23.84], [4.21, 2.42, 22.78], [-1.44, 7.29, 21.89], [1.41, 2.45, 21.05], [4.21, 2.42, 20.06], [0.0, 4.85, 30.86], [7.03, 2.42, 30.14], [5.62, 4.86, 29.46], [4.22, 7.29, 28.36], [7.03, 2.42, 27.49], [5.62, 4.85, 26.59], [-0.01, 4.85, 25.64], [7.02, 2.42, 24.72], [5.64, 4.82, 23.84], [-0.01, 4.86, 22.79], [7.04, 2.4, 21.89], [5.62, 4.84, 21.06], [-0.02, 4.86, 20.06]], "relaxed_positions_A": [[4.21, 2.44, 7.54], [-0.0, 4.86, 7.54], [5.25, 5.52, 9.25], [2.15, 7.31, 9.24], [1.03, 1.79, 9.24], [6.73, 2.94, 9.0], [-0.82, 7.3, 9.0], [2.52, 4.36, 9.0], [0.01, 4.87, 10.68], [4.22, 2.43, 10.68], [-1.03, 1.79, 12.3], [-2.15, 7.31, 12.3], [3.19, 5.52, 12.3], [-2.56, 4.45, 12.24], [5.13, 0.0, 12.24], [1.65, 2.86, 12.24], [4.22, 2.44, 13.86], [0.0, 4.87, 13.86], [-3.18, 5.51, 15.46], [2.15, 7.3, 15.46], [1.04, 1.81, 15.45], [6.78, 2.87, 15.42], [3.32, -0.0, 15.42], [2.56, 4.44, 15.43], [-0.0, 4.87, 17.04], [4.22, 2.43, 17.04], [7.35, 1.89, 18.64], [-2.04, 7.3, 18.64], [3.11, 5.39, 18.67], [5.9, 4.38, 18.59], [0.85, 7.3, 18.59], [1.67, 2.9, 18.58], [4.22, 7.28, 30.83], [2.81, 4.85, 30.11], [1.4, 7.29, 29.43], [4.21, 2.42, 28.33], [2.8, 4.85, 27.46], [1.4, 7.29, 26.56], [4.21, 7.29, 25.61], [2.81, 4.86, 24.76], [1.37, 7.32, 23.88], [4.23, 7.33, 23.04], [2.81, 4.87, 21.93], [1.37, 7.3, 21.14], [4.22, 7.31, 20.65], [4.22, 2.41, 30.83], [-1.41, 7.29, 30.11], [1.4, 2.42, 29.43], [-0.01, 4.86, 28.33], [-1.41, 7.29, 27.46], [1.4, 2.42, 26.56], [4.21, 2.42, 25.61], [-1.4, 7.31, 24.75], [1.43, 2.49, 23.88], [4.22, 2.46, 22.81], [-1.43, 7.3, 21.92], [1.43, 2.47, 21.13], [4.22, 2.42, 20.13], [-0.0, 4.85, 30.83], [7.02, 2.42, 30.11], [5.62, 4.86, 29.43], [4.21, 7.29, 28.33], [7.02, 2.42, 27.46], [5.62, 4.85, 26.56], [-0.01, 4.86, 25.61], [7.03, 2.45, 24.75], [5.65, 4.85, 23.88], [0.01, 4.89, 22.81], [7.04, 2.42, 21.92], [5.64, 4.84, 21.15], [-0.02, 4.86, 20.13]], "largest_force_eV_per_A": 0.041}, "run_times": ["structure search with the learned potential PET-MAD and D3 (71 atoms): 156 s on 16 vCPUs (AMD EPYC).", "r²SCAN+rVV10 relaxation of a slab in our DFT code, 6 runs (32 to 71 atoms): 28 to 168 s each on 16 vCPUs (AMD EPYC, Intel Xeon).", "r²SCAN+rVV10 single point of a slab in our DFT code, 7 runs (32 to 71 atoms): 18 to 95 s each on 16 vCPUs (AMD EPYC, Intel Xeon).", "r²SCAN+rVV10 relaxation of a slab in our DFT code (32 atoms): 88 s on 16 vCPUs (Intel Xeon)."]}